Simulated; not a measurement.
{"material": "Pm-3m YMg(100) on Pm-3m BaNbO₃(100)", "family": "joints between two conductors", "design": {"substrate": "BaNbO3", "film": "YMg", "fit": 1}, "method": "One abrupt interface between two stoichiometric slabs in vacuum, at 0 K, with the film strained to the substrate. Indices are on the axes of each space group's standard setting. Each crystal was relaxed beforehand in r²SCAN+rVV10 in VASP. The learned potential PET-MAD ranked its faces and endings, and with D3 chose the arrangement, and but for magnetic metals and some other magnets set the film's thinning and inner displacements and each slab's far face, which DFT holds as they are. r²SCAN+rVV10 in our DFT code (PAW, 480 eV, dipole correction) relaxed up to 6 Å on each side of the interface, and the same atoms of each slab alone, for up to three pairs of endings. The values are those of the pair with the highest work of separation less the cost of its two cuts, which is the potential's less what the bare slabs gain in DFT.", "check_against_measurements": {"summary": "The works were compared with published values for 30 pairs. The 6 pairs of solid elements, whose values rest on estimated surface energies, were 0.27 J/m² off (root mean square), but the 24 of a metal on a carbide, nitride or boride, mostly measured as liquid drops and then raised by 28% (the median by which the solid metals' calculated surface energies exceed their liquids' measured surface tensions), were 1.3 J/m² too high on average, and their differences hardly beat predicting none (1.15 against 1.26 J/m²). The work functions of 41 faces, nearly all of elements, were 0.31 eV off, and 0.11 eV too low on average. Works between other compounds, and the distance, are unchecked. About a fifth of the library was added after this comparison: most of its magnets, ordered alloys and semimetals, every crystal of over 24 atoms, and those with Pr, Nd or a noble gas.", "properties": {"work of separation": {"bar": "missed, with an error in a change of 1.18 J/m², against a bar of 0.45 and 1.44 for predicting no change", "least_change_taken_as_resolved": "1.45 J/m²"}, "contact potential": {"bar": "missed, with an error in a change of 0.41 eV, against a bar of 0.30 and 0.82 for predicting no change", "least_change_taken_as_resolved": "0.45 eV"}}}, "warnings": ["BaNbO₃ is taken to have no magnetic order, and so has no spin here, whether or not r²SCAN would give it a moment.", "Nothing tests how far the two crystals would react in time, or whether this interface could be grown. Other faces, endings or oxygen contents can give very different values."], "substrate": {"formula": "BaNbO3", "space_group": "Pm-3m", "lattice_lengths_A": [4.087, 4.087, 4.087], "face": "(100)", "cells_in_the_ending": 1, "outer_planes_before_relaxing": "NbO₂, BaO at 2.0 Å", "on_the_relaxed_bare_face": "each element's outermost atom lies at a depth of 0.0 Å for O, 0.1 Å for Nb and 1.9 Å for Ba", "bare_work_function_eV": 2.37}, "film": {"formula": "YMg", "space_group": "Pm-3m", "lattice_lengths_A": [3.802, 3.802, 3.802], "face": "(100)", "cells_in_the_ending": 1, "outer_planes_before_relaxing": "Y, Mg at 1.9 Å", "on_the_relaxed_bare_face": "each element's outermost atom lies at a depth of 0.0 Å for Y and 1.8 Å for Mg", "note": "The lattice lengths are the unstrained crystal's, and the bare levels the strained film's.", "bare_work_function_eV": 3.03}, "fit": "9 cells of YMg(100) on 8 of BaNbO₃(100), with [001] along [011], in 133.6 Å² and 192 atoms; the film is strained by +1.3% and +1.3% in the plane and −1.5% along its normal", "values": {"work_of_separation_J_per_m2": 2.07, "shortest_distance_across_A": 2.31, "contact_potential_eV": 0.66}, "standard_errors": {}, "definitions": {"work_of_separation_J_per_m2": "The energy to part the interface into two relaxed slabs, with the film still strained.", "shortest_distance_across_A": "The shortest distance between an atom of the substrate and one of the film.", "contact_potential_eV": "The film's work function less the substrate's, on the bare faces that join."}, "search": ["the learned potential PET-MAD, with D3's dispersion, relaxed 32 placings of 4 pairs of endings, and has a work of separation of 2.20 J/m² for this one", "BaNbO₃ ends, before relaxing and in one cell of its face, in NbO₂, BaO at 2.0 Å", "YMg ends, before relaxing and in one cell of its face, in Y, Mg at 1.9 Å"], "other_endings": ["in the same DFT with YMg ending in Mg, Y at 1.9 Å, which ranks 0.82 J/m² behind: contact potential +1.24 eV and work of separation 1.25 J/m², with a bare work function of 3.60 eV for YMg and Mg–O nearest across (its joined cell's furthest atom, of Y, moved 1.08 Å)", "in the same DFT with BaNbO₃ ending in BaO, NbO₂ at 2.0 Å, which ranks 1.35 J/m² behind: contact potential +0.69 eV and work of separation 0.70 J/m², with a bare work function of 2.33 eV for BaNbO₃ and Y–O nearest across (its joined cell's furthest atom, of Y, moved 0.99 Å)"], "bonding": "shortest distance across 2.31 Å (Y–O, the film's atom first); contacts within 1.17 times their covalent radii and 0.7 Å of both atoms' shortest: Y–O 15.0 per nm² at 2.31–2.58 Å, Y–Nb 3.7 per nm² at 3.00–3.03 Å", "structure": {"cell_A": [[8.174, 8.174, 0.0], [-8.174, 8.174, 0.0], [0.0, 0.0, 40.32]], "symbols": "Ba O Nb O O Ba O Nb O O Ba O Nb O O Ba O Nb O O Ba O Nb O O Ba O Nb O O Ba O Nb O O Ba O Nb O O Ba O Nb O O Ba O Nb O O Ba O Nb O O Ba O Nb O O Ba O Nb O O Ba O Nb O O Ba O Nb O O Ba O Nb O O Ba O Nb O O Ba O Nb O O Ba O Nb O O Ba O Nb O O Ba O Nb O O Ba O Nb O O Ba O Nb O O Ba O Nb O O Mg Y Mg Y Mg Y Mg Y Mg Y Mg Y Mg Y Mg Y Mg Y Mg Y Mg Y Mg Y Mg Y Mg Y Mg Y Mg Y Mg Y Mg Y Mg Y Mg Y Mg Y Mg Y Mg Y Mg Y Mg Y Mg Y Mg Y Mg Y Mg Y Mg Y Mg Y Mg Y Mg Y Mg Y Mg Y Mg Y", "substrate_atoms": 120, "positions_from_the_learned_potential_A": [[-4.08, 4.09, 7.45], [-2.05, 6.13, 7.37], [-2.04, 6.13, 9.38], [-4.09, 6.13, 9.38], [-2.04, 4.08, 9.38], [4.08, 12.26, 11.47], [-2.04, 6.13, 11.43], [-2.04, 6.11, 13.49], [-4.09, 6.13, 13.48], [-2.04, 4.07, 13.49], [4.11, 12.24, 15.67], [-2.05, 6.08, 15.49], [-2.05, 6.21, 17.56], [-4.09, 6.22, 17.58], [-2.05, 4.14, 17.7], [-4.08, 8.17, 7.45], [-2.05, 10.21, 7.37], [-2.04, 10.22, 9.38], [-4.09, 10.22, 9.38], [-2.04, 8.17, 9.38], [-4.09, 8.17, 11.47], [-2.04, 10.22, 11.43], [-2.04, 10.22, 13.5], [-4.09, 10.22, 13.48], [-2.04, 8.17, 13.48], [-4.09, 8.17, 15.46], [-2.04, 10.22, 15.52], [-2.04, 10.22, 17.73], [-4.07, 10.22, 17.6], [-2.04, 8.19, 17.61], [-8.17, 8.17, 7.45], [-6.13, 10.21, 7.37], [-6.13, 10.22, 9.38], [-0.0, 2.04, 9.38], [-6.13, 8.17, 9.38], [-0.0, 16.34, 11.47], [-6.13, 10.22, 11.43], [2.02, 2.04, 13.49], [-0.01, 2.04, 13.49], [-6.13, 8.17, 13.48], [-0.03, 0.03, 15.66], [1.99, 2.04, 15.49], [-6.06, 10.22, 17.55], [0.05, 2.05, 17.7], [-6.05, 8.17, 17.58], [0.01, 4.09, 7.45], [2.04, 6.13, 7.37], [2.04, 6.13, 9.38], [-0.0, 6.13, 9.38], [2.04, 4.08, 9.38], [-0.0, 4.08, 11.47], [2.04, 6.13, 11.43], [2.04, 6.13, 13.52], [0.0, 6.13, 13.49], [2.04, 4.09, 13.48], [-0.03, 4.07, 15.67], [2.04, 6.13, 15.55], [2.04, 6.14, 17.61], [0.0, 6.22, 17.58], [2.12, 4.09, 17.58], [0.01, 8.17, 7.45], [2.04, 10.21, 7.37], [2.04, 10.22, 9.38], [-0.0, 10.22, 9.38], [2.04, 8.17, 9.38], [-0.0, 8.17, 11.47], [2.04, 10.22, 11.43], [2.07, 10.22, 13.49], [0.0, 10.22, 13.48], [2.05, 8.17, 13.48], [-0.0, 8.17, 15.46], [2.09, 10.22, 15.49], [1.97, 10.22, 17.55], [-0.01, 10.22, 17.61], [1.96, 8.17, 17.57], [0.01, 12.26, 7.45], [2.04, 14.3, 7.37], [2.04, 14.3, 9.38], [-0.0, 14.3, 9.38], [2.04, 12.26, 9.38], [-0.0, 12.26, 11.47], [2.04, 14.3, 11.43], [-6.13, 6.13, 13.52], [0.0, 14.31, 13.49], [2.05, 12.26, 13.48], [-0.0, 12.26, 15.46], [-6.13, 6.13, 15.55], [-6.13, 6.13, 17.61], [0.0, 14.23, 17.57], [1.96, 12.27, 17.58], [-4.08, 12.26, 7.45], [-2.05, 14.3, 7.37], [-2.04, 14.3, 9.38], [4.09, 6.13, 9.38], [-2.04, 12.26, 9.38], [-4.09, 12.26, 11.47], [-2.04, 14.3, 11.43], [6.13, 6.15, 13.49], [4.09, 6.13, 13.49], [-2.04, 12.26, 13.48], [4.08, 4.09, 15.46], [6.13, 6.18, 15.49], [-2.05, 14.24, 17.55], [4.08, 6.05, 17.57], [-2.04, 12.25, 17.6], [4.09, 8.17, 7.45], [6.13, 10.21, 7.37], [6.13, 10.22, 9.38], [4.09, 10.22, 9.38], [6.13, 8.17, 9.38], [4.08, 8.17, 11.47], [6.13, 10.22, 11.43], [-2.04, 2.04, 13.54], [4.1, 10.22, 13.49], [6.13, 8.19, 13.49], [4.11, 8.2, 15.66], [-2.04, 2.04, 15.57], [-2.04, 2.05, 17.84], [4.04, 10.22, 17.7], [6.13, 8.13, 17.7], [-2.04, 7.5, 32.95], [-4.77, 7.5, 31.05], [-2.04, 7.5, 29.16], [-4.77, 7.5, 27.32], [-2.04, 7.5, 25.45], [-4.72, 7.55, 23.52], [-2.04, 7.26, 21.64], [-4.16, 8.13, 19.05], [0.68, 10.22, 32.95], [-2.04, 10.23, 31.05], [0.68, 10.23, 29.16], [-2.04, 10.23, 27.32], [0.68, 10.23, 25.45], [-2.05, 10.23, 23.76], [0.92, 10.23, 21.64], [-2.05, 10.22, 20.86], [-4.77, 4.78, 32.95], [0.68, 12.95, 31.05], [-4.77, 4.78, 29.16], [0.68, 12.95, 27.32], [-4.77, 4.78, 25.45], [0.63, 12.9, 23.53], [-4.97, 4.98, 21.46], [0.04, 12.32, 19.04], [0.68, 4.78, 32.95], [-2.04, 4.78, 31.05], [0.68, 4.78, 29.16], [-2.04, 4.78, 27.32], [0.68, 4.78, 25.45], [-2.05, 4.73, 23.59], [0.89, 4.98, 21.45], [-2.04, 4.53, 19.96], [3.41, 7.5, 32.95], [0.68, 7.5, 31.05], [3.41, 7.5, 29.16], [0.68, 7.5, 27.32], [3.4, 7.5, 25.45], [0.63, 7.55, 23.52], [3.2, 7.29, 21.45], [0.06, 8.12, 19.05], [-2.04, 2.05, 32.95], [3.41, 10.23, 31.05], [-2.04, 2.05, 29.16], [3.4, 10.23, 27.32], [-2.04, 2.05, 25.45], [3.44, 10.23, 23.59], [-2.04, 2.05, 21.79], [3.65, 10.22, 19.96], [-4.77, 10.22, 32.95], [0.68, 2.05, 31.05], [-4.77, 10.23, 29.16], [0.68, 2.05, 27.32], [-4.77, 10.23, 25.45], [0.64, 2.05, 23.59], [-5.01, 10.23, 21.64], [0.44, 2.05, 19.96], [-2.04, 12.95, 32.95], [3.41, 4.78, 31.05], [-2.04, 12.95, 29.16], [3.4, 4.78, 27.32], [-2.04, 12.95, 25.45], [3.45, 4.73, 23.53], [-2.05, 13.19, 21.64], [4.03, 4.15, 19.04], [-7.49, 7.5, 32.95], [6.13, 7.5, 31.05], [-7.49, 7.5, 29.16], [6.13, 7.5, 27.32], [-7.49, 7.5, 25.45], [6.13, 7.54, 23.59], [-7.28, 7.3, 21.45], [6.13, 7.74, 19.96]], "relaxed_positions_A": [[-4.08, 4.09, 7.45], [-2.05, 6.13, 7.37], [-2.04, 6.13, 9.38], [-4.09, 6.13, 9.38], [-2.04, 4.08, 9.38], [4.08, 12.26, 11.47], [-2.04, 6.13, 11.43], [-2.04, 6.11, 13.48], [-4.09, 6.13, 13.49], [-2.04, 4.07, 13.49], [4.13, 12.21, 15.68], [-2.04, 6.06, 15.52], [-2.04, 6.19, 17.58], [-4.09, 6.24, 17.61], [-2.04, 4.15, 17.78], [-4.08, 8.17, 7.45], [-2.05, 10.21, 7.37], [-2.04, 10.22, 9.38], [-4.09, 10.22, 9.38], [-2.04, 8.17, 9.38], [-4.09, 8.17, 11.47], [-2.04, 10.22, 11.43], [-2.04, 10.22, 13.49], [-4.09, 10.22, 13.49], [-2.04, 8.17, 13.49], [-4.06, 8.2, 15.48], [-2.04, 10.22, 15.52], [-2.04, 10.22, 17.91], [-4.09, 10.22, 17.67], [-2.04, 8.17, 17.67], [-8.17, 8.17, 7.45], [-6.13, 10.21, 7.37], [-6.13, 10.22, 9.38], [-0.0, 2.04, 9.38], [-6.13, 8.17, 9.38], [-0.0, 16.34, 11.47], [-6.13, 10.22, 11.43], [2.02, 2.04, 13.48], [-0.01, 2.04, 13.49], [-6.13, 8.17, 13.49], [-0.05, 0.05, 15.68], [1.98, 2.04, 15.52], [-6.07, 10.22, 17.58], [0.06, 2.04, 17.78], [-6.02, 8.17, 17.61], [0.01, 4.09, 7.45], [2.04, 6.13, 7.37], [2.04, 6.13, 9.38], [-0.0, 6.13, 9.38], [2.04, 4.08, 9.38], [-0.0, 4.08, 11.47], [2.04, 6.13, 11.43], [2.04, 6.13, 13.51], [-0.0, 6.13, 13.49], [2.04, 4.09, 13.49], [-0.05, 4.04, 15.68], [2.04, 6.13, 15.55], [2.04, 6.13, 17.58], [0.0, 6.24, 17.61], [2.15, 4.09, 17.61], [0.01, 8.17, 7.45], [2.04, 10.21, 7.37], [2.04, 10.22, 9.38], [-0.0, 10.22, 9.38], [2.04, 8.17, 9.38], [-0.0, 8.17, 11.47], [2.04, 10.22, 11.43], [2.06, 10.22, 13.48], [0.0, 10.22, 13.49], [2.04, 8.17, 13.49], [-0.03, 8.2, 15.48], [2.11, 10.22, 15.52], [1.98, 10.22, 17.58], [0.0, 10.22, 17.67], [1.93, 8.17, 17.61], [0.01, 12.26, 7.45], [2.04, 14.3, 7.37], [2.04, 14.3, 9.38], [-0.0, 14.3, 9.38], [2.04, 12.26, 9.38], [-0.0, 12.26, 11.47], [2.04, 14.3, 11.43], [-6.13, 6.13, 13.51], [-0.0, 14.3, 13.49], [2.04, 12.26, 13.49], [-0.03, 12.23, 15.48], [-6.13, 6.13, 15.55], [-6.13, 6.13, 17.58], [0.0, 14.19, 17.61], [1.93, 12.27, 17.61], [-4.08, 12.26, 7.45], [-2.05, 14.3, 7.37], [-2.04, 14.3, 9.38], [4.09, 6.13, 9.38], [-2.04, 12.26, 9.38], [-4.09, 12.26, 11.47], [-2.04, 14.3, 11.43], [6.13, 6.15, 13.48], [4.09, 6.13, 13.49], [-2.04, 12.26, 13.49], [4.11, 4.06, 15.48], [6.13, 6.19, 15.52], [-2.05, 14.25, 17.58], [4.08, 6.02, 17.61], [-2.04, 12.27, 17.67], [4.09, 8.17, 7.45], [6.13, 10.21, 7.37], [6.13, 10.22, 9.38], [4.09, 10.22, 9.38], [6.13, 8.17, 9.38], [4.08, 8.17, 11.47], [6.13, 10.22, 11.43], [-2.04, 2.04, 13.52], [4.1, 10.22, 13.49], [6.13, 8.18, 13.49], [4.13, 8.22, 15.68], [-2.04, 2.04, 15.58], [-2.04, 2.04, 17.94], [4.02, 10.22, 17.78], [6.13, 8.11, 17.78], [-2.04, 7.49, 33.02], [-4.77, 7.49, 31.12], [-2.04, 7.5, 29.23], [-4.77, 7.49, 27.39], [-2.05, 7.49, 25.52], [-4.7, 7.57, 23.57], [-2.04, 7.24, 21.69], [-4.15, 8.11, 19.15], [0.68, 10.22, 33.02], [-2.04, 10.22, 31.12], [0.68, 10.22, 29.23], [-2.05, 10.22, 27.39], [0.68, 10.22, 25.52], [-2.04, 10.22, 23.84], [0.94, 10.22, 21.69], [-2.05, 10.22, 20.93], [-4.77, 4.77, 33.02], [0.68, 12.94, 31.12], [-4.77, 4.77, 29.23], [0.68, 12.94, 27.39], [-4.77, 4.77, 25.52], [0.61, 12.87, 23.57], [-4.95, 4.95, 21.6], [0.06, 12.32, 19.15], [0.68, 4.77, 33.02], [-2.04, 4.77, 31.12], [0.68, 4.77, 29.23], [-2.05, 4.77, 27.39], [0.68, 4.77, 25.52], [-2.05, 4.73, 23.68], [0.86, 4.95, 21.6], [-2.04, 4.5, 20.06], [3.41, 7.49, 33.02], [0.68, 7.49, 31.12], [3.41, 7.5, 29.23], [0.68, 7.49, 27.39], [3.4, 7.49, 25.52], [0.61, 7.57, 23.57], [3.22, 7.31, 21.61], [0.06, 8.11, 19.15], [-2.04, 2.04, 33.02], [3.41, 10.22, 31.12], [-2.04, 2.05, 29.23], [3.4, 10.22, 27.39], [-2.05, 2.05, 25.52], [3.44, 10.22, 23.68], [-2.04, 2.04, 21.96], [3.67, 10.22, 20.06], [-4.77, 10.22, 33.02], [0.68, 2.04, 31.12], [-4.77, 10.22, 29.23], [0.68, 2.05, 27.39], [-4.77, 10.22, 25.52], [0.64, 2.05, 23.68], [-5.03, 10.22, 21.69], [0.42, 2.04, 20.06], [-2.04, 12.94, 33.02], [3.41, 4.77, 31.12], [-2.04, 12.94, 29.23], [3.4, 4.77, 27.39], [-2.05, 12.94, 25.52], [3.48, 4.7, 23.58], [-2.05, 13.2, 21.69], [4.02, 4.15, 19.15], [-7.49, 7.49, 33.02], [6.13, 7.49, 31.12], [-7.49, 7.5, 29.23], [6.13, 7.49, 27.39], [-7.49, 7.49, 25.52], [6.13, 7.53, 23.67], [-7.31, 7.31, 21.61], [6.13, 7.76, 20.06]], "largest_force_eV_per_A": 0.062}, "run_times": ["structure search with the learned potential PET-MAD and D3 (192 atoms): 359 s on 16 vCPUs (Intel Xeon).", "r²SCAN+rVV10 relaxation of a slab in our DFT code, 6 runs (120 to 192 atoms): 422 to 8,572 s each on 16 vCPUs (AMD EPYC, Intel Xeon).", "r²SCAN+rVV10 single point of a slab in our DFT code, 2 runs (192 atoms): 912 to 1,519 s each on 60 vCPUs (AMD EPYC, Intel Xeon).", "r²SCAN+rVV10 single point of a slab in our DFT code, 2 runs (120 atoms): 815 to 964 s each on 16 vCPUs (AMD EPYC, Intel Xeon).", "r²SCAN+rVV10 relaxation of a slab in our DFT code, 3 runs (72 to 192 atoms): 44 to 590 s each on 16 vCPUs (AMD EPYC).", "r²SCAN+rVV10 single point of a slab in our DFT code, 2 runs (72 atoms): 53 to 142 s each on 16 vCPUs (AMD EPYC).", "r²SCAN+rVV10 single point of a slab in our DFT code (192 atoms): 430 s on 60 vCPUs (Intel Xeon)."]}